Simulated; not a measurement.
{"material": "amorphous Zr₉₀Hf₁₀ oxide", "nominal_atomic_percent": {"Hf": 3.33, "O": 66.67, "Zr": 30.0}, "how_its_cells_were_made": "The learned potential PET-MAD-S 1.6 cooled 6 melts of about 100 atoms (starting temperature 3600 to 4200 K) at 78 to 280 K/ps, with its pressure corrected to DFT's, to 45% of their starting temperature, and then to 300 K in a few ps. VASP, in r²SCAN+rVV10 without spin, then relaxed each glass's atoms and volume at 0 K. Springs kept the hot anions from pairing. So fast a quench leaves more disorder than a real glass has, and the composition may really crystallise or unmix.", "cell": "Number 2 of 6. One cell's values scatter about the glass's.", "atoms_in_the_cell": {"Hf": 4, "O": 68, "Zr": 30}, "structure": {"method": "A learned potential's quench, last relaxed in r²SCAN+rVV10 by our DFT code.", "cubic_cell_side_angstrom": 10.859, "positions_angstrom": {"Hf": [[4.37, 2.12, 3.59], [7.4, 1.08, 10.27], [0.55, 2.31, 10.4], [0.01, 7.21, 5.76]], "O": [[5.18, 2.02, 1.66], [8.23, 2.11, 3.94], [10.05, 5.77, 6.95], [8.13, 3.13, 6.44], [0.13, 3.18, 6.57], [2.34, 3.27, 10.75], [7.57, 6.5, 2.26], [5.37, 0.88, 9.92], [9.35, 1.09, 6.11], [8.83, 8.37, 9.5], [0.87, 9.06, 9.17], [0.41, 6.76, 1.48], [3.77, 9.86, 0.75], [4.69, 6.43, 2.8], [6.22, 9.15, 8.28], [4.35, 4.67, 0.41], [5.47, 7.86, 0.23], [4.41, 8.98, 5.9], [7.7, 7.41, 7.13], [5.99, 5.49, 7.47], [9.78, 9.98, 3.46], [5.41, 2.48, 5.9], [6.91, 5.8, 10.21], [0.98, 8.77, 4.96], [2.85, 7.18, 0.22], [2.63, 3.99, 6.85], [4.22, 9.46, 3.33], [2.39, 7.56, 3.13], [3.4, 9.56, 8.83], [0.67, 6.42, 9.68], [4.87, 3.64, 8.91], [0.12, 1.11, 8.7], [0.13, 4.07, 0.89], [4.56, 5.45, 5.31], [8.37, 4.1, 1.78], [0.18, 3.79, 9.02], [2.88, 1.55, 7.62], [2.75, 5.43, 9.09], [2.14, 0.86, 10.29], [2.82, 1.73, 2.29], [0.42, 1.86, 4.33], [7.17, 9.96, 0.01], [10.08, 7.1, 3.84], [3.35, 0.85, 4.86], [9.22, 8.48, 1.27], [1.61, 10.25, 3.2], [1.36, 5.83, 5.13], [2.26, 4.76, 2.27], [6.86, 9.12, 2.64], [5.81, 3.76, 3.46], [8.1, 1.1, 1.36], [2.84, 3.38, 4.33], [1.51, 7.1, 7.26], [6.34, 7.52, 4.92], [10.53, 4.26, 3.49], [9.79, 9.08, 6.47], [8.08, 5.11, 4.88], [8.1, 0.63, 8.4], [0.43, 1.47, 1.39], [1.38, 0.02, 6.28], [8.47, 4.2, 8.53], [9.19, 6.15, 0.22], [6.77, 3.0, 0.0], [7.15, 10.25, 5.92], [6.02, 0.8, 3.94], [4.41, 7.24, 8.53], [0.76, 9.34, 0.96], [9.19, 2.33, 10.14]], "Zr": [[1.87, 0.03, 8.43], [1.15, 3.01, 2.59], [3.95, 7.99, 1.76], [8.04, 5.36, 6.92], [9.5, 2.37, 7.99], [7.07, 2.67, 2.22], [1.09, 5.01, 7.73], [9.66, 5.73, 2.29], [5.95, 9.48, 4.38], [2.0, 2.16, 5.92], [5.63, 7.64, 6.96], [8.24, 9.35, 7.81], [8.42, 4.31, 10.53], [7.5, 7.5, 0.41], [2.4, 7.63, 8.97], [10.57, 7.98, 10.52], [4.97, 5.58, 9.64], [2.81, 9.76, 4.81], [4.34, 2.7, 10.72], [9.67, 3.16, 4.92], [7.16, 1.41, 5.59], [2.95, 5.62, 3.99], [5.09, 9.71, 9.99], [0.5, 8.43, 2.8], [2.06, 0.06, 1.33], [8.38, 10.11, 2.02], [10.52, 10.59, 5.23], [1.85, 5.28, 0.27], [6.37, 5.79, 3.8], [4.62, 4.0, 6.85]]}}, "density": {"method": "The volume that VASP's r²SCAN+rVV10 gave after the learned potential's quench.", "known_error": "It was 4% from the measured density (root mean square) in 45 oxide glasses and dense films.", "g_per_cm3": 5.89}, "thermal_conductivity": {"method": "Calculated by the harmonic theory of Allen and Feldman, in r²SCAN+rVV10 without spin, by our plane-wave PAW DFT code. That relaxed the cell's atoms again at its volume, to 0.003 eV/Å, and found its force constants by perturbation theory, at 500 eV and Γ. They were interpolated to 4×4×4 wavevectors, with the long-ranged forces of the Born charges. A mode's diffusivity sums its couplings to the others by the heat flux, and we gave that sum's delta function a Gaussian's standard deviation of 1.1 meV, which is four spacings of the lower half of the modes. The modes have Bose–Einstein statistics, and the structure is frozen at every temperature. Anharmonicity, the long free paths of sound waves, any electrons' heat and a film's interfaces are left out.", "known_error": "It usually reads low, and it failed its check on films. For about 55 bulk oxide glasses at room temperature, it gave a median 0.8 of the measured value, and 0.65 to 1.1 for eight in ten. About a quarter of those were measured as diffusivities, which we multiplied by our own heat capacities. For 19 oxide and nitride films the median was 0.8 too, but that range was 0.5 to 1.6, and it predicted the changes between one laboratory's films no better than assuming none. In–Zn and In–Ga–Zn oxides read 0.45 to 0.75, and no oxide of Hf or Zr could be checked. Other temperatures are nearly unchecked, and the cold values can be much lower still, as Si₃N₄'s was at 100 K.", "at_300_k_w_per_m_k": 1.01, "along_x_y_and_z_at_300_k_w_per_m_k": [0.999, 0.979, 1.05], "by_temperature_w_per_m_k": {"100 K": 0.477, "150 K": 0.685, "200 K": 0.834, "250 K": 0.938, "300 K": 1.01, "400 K": 1.1, "500 K": 1.15, "600 K": 1.18}}, "dielectric_response": {"method": "Perturbation theory in r²SCAN+rVV10 by our DFT code, on a shifted 2×2×2 mesh, with the ions' part from the harmonic modes at Γ. One soft mode can dominate that part in a cell.", "known_error": "These weren't themselves checked against measurements. In 356 oxide cells both constants were a median 2% above those of a method in VASP, whose static constant erred by about 25% against measured oxides. That one was 1.6 to 1.8 times too high for five of nine films with much La or Zr, and only 0.4 to 0.6 of the four highest measured constants, those of Nb₂O₅, SrTa₂O₆, LaLuO₃ and a bismuth borate.", "electronic_dielectric_constant": 4.66, "static_dielectric_constant": 23.4, "mean_born_charges_e": {"Hf": 5.05, "O": -2.6, "Zr": 5.21}}, "notes_on_the_results": {"remarks": ["2 of the 6 melts showed Bragg peaks at first, and ended amorphous only when cooled again, faster."]}, "run_times": ["r²SCAN+rVV10 relaxation, perturbation theory with a field and Allen–Feldman sums in our DFT code (102 atoms): 690 s on 16 vCPUs (AMD EPYC)."]}